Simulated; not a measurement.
{"formula": "Y2WO6", "space_group": "P2/c", "property": "pair of antisites", "of": {"defect": "W and Y on each other's sites", "charge": 0}, "method": {"name": "r²SCAN supercell, relaxed in a fixed cell", "program": "dft", "known_error": "It wasn't checked against measurement; in seven tests a larger cell changed it by up to 0.34 eV, and may change it by more where the two atoms aren't neighbours or leave their sites."}, "notes": ["Two nearby atoms of unlike elements, from among W and Y, were exchanged in a supercell of 72 atoms that repeats every 9.3 Å, and all atoms were relaxed in the fixed cell.", "Only the neutral defect was calculated, though in a crystal with a gap a charged one may cost less.", "An element's sites are numbered in the order in which the structure lists them.", "The values leave out spin–orbit coupling.", "The remaining notes are on the crystal's structure and ground state.", "In a wide-gap oxide of Ti, V, Nb, Ta, Mo or W, the gap in r²SCAN is typically 0 to 15% below the measured edge of absorption, by our tests."], "structure": {"cell": {"a": 7.621, "b": 5.339, "c": 11.363, "beta": 104.45}, "sites": [["Y", "2e", 0, 0.182, 0.25], ["Y", "2f", 0.5, 0.2374, 0.25], ["Y", "4g", 0.2985, 0.3113, 0.9222], ["W", "4g", 0.221, 0.2469, 0.613], ["O", "4g", 0.0094, 0.1418, 0.8883], ["O", "4g", 0.1346, 0.3482, 0.4525], ["O", "4g", 0.2103, 0.4872, 0.2281], ["O", "4g", 0.2849, 0.037, 0.7712], ["O", "4g", 0.3516, 0.0208, 0.0702], ["O", "4g", 0.437, 0.4627, 0.6036]], "relaxed_in": "r²SCAN", "starting_structure": "a calculated one from the Materials Project"}, "values": {"energy_to_exchange_two_nearby_atoms_eV": 2.6}, "ground_state": {"method": "r²SCAN", "program": "dft", "energy_above_hull_meV_per_atom": 0, "magnetic_order": "none"}, "notes_on_the_results": {"notes": ["The cheapest pair is W–Y3 (3.35 Å), whose exchange takes 2.60 eV.", "The mean distance to the atoms that were nearest to each site goes from 1.91 to 2.25 Å with Y on W's site (5 O, which end at 2.09 to 2.41 Å) and from 2.31 to 2.10 Å with W on Y3's site (7 O, which end at 1.81 to 2.96 Å). The distances that shorten by 0.4 Å or more, to under 3.6 Å, are 1 O–W from 2.28 to 1.81 Å, 1 O–Y from 3.19 to 2.55 Å, 1 O–O from 2.92 to 2.51 Å, 1 O–O from 3.19 to 2.57 Å, 1 O–O from 3.31 to 2.77 Å, 1 O–O from 3.62 to 2.82 Å and 2 more, which may include new bonds. One O atom moves by 0.7 Å.", "The crystal's gap in r²SCAN is 3.76 eV, and the swap leaves 2.0 electrons in it, about 0.3 eV above the valence band. Its empty levels lie down to about 0.2 eV under the conduction band, and further filled levels lie up to about 0.2 eV above the valence band.", "A learned potential (PET-OMat) gave DFT its first guesses, and found no other low minimum by pushing the atoms around this pair, leaving aside any in which it goes back. Also relaxed: W–Y2 (3.59 Å), 0.27 eV higher; W–Y3 (3.82 Å), 0.29 eV higher; W–Y2 (3.46 Å), 0.61 eV higher; W–Y3 (3.43 Å), 0.90 eV higher; W–Y1 (3.44 Å), 1.10 eV higher. A further pair was relaxed only with that potential, which puts W–Y3 (3.80 Å) higher, though it can misrank them."]}, "run_times": {"this_property": ["The learned potential PET-OMat, relaxations of a supercell with an antisite pair (72 atoms, 7 defect positions): 72 s on 16 vCPUs (Intel Xeon).", "r²SCAN relaxation in a fixed cell, 7 runs (72 atoms, 9 k-points): from 38 s (7 steps) to 49 s (8 steps) on 16 vCPUs (AMD EPYC), summing to 5.3 min.", "r²SCAN single point, 14 runs: from 12 s (36 atoms, 36 k-points) to 55 s (72 atoms, 9 k-points, spin-polarised) on 16 vCPUs (AMD EPYC), summing to 9.6 min.", "r²SCAN single point (36 atoms, 18 k-points): 20 s on 4 vCPUs (AMD EPYC).", "Together these used 4.3 vCPU-hours.", "Its runs, timed or not, include those on the perfect crystal."]}}